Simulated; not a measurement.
{"film": "amorphous In–Ga–Zn oxide (In:Ga:Zn = 1:1:2)", "defect": "an oxygen vacancy", "method": "Plane-wave PAW DFT in VASP 6.6.1, with the potentials In_d, Ga_d_GW, Zn, O and H, at 450 eV, in a periodic amorphous cell of about 72 metal atoms, made self-consistent at the one k-point (¼, ¼, ¼). Each run begins with a rough one in PBEsol, which in a charged cell gives a BRMIX warning, as it starts from neutral atoms. Every run is a single point at a structure that r²SCAN relaxed in our DFT code, in a cell that a learned potential had quenched. A defect's structure is a minimum from a search about one site. It needn't be the lowest there, nor its charge the stable one. The cell has one defect for about 100 O, and a uniform background cancels any charge. Its O are matched to the perfect film's by the least movement, which also names any vacant site, and a distance from the defect is from the nearest of that site and its H. r²SCAN and LAK are meta-GGAs, and HSE06 is a screened hybrid. A shift is a core electron's binding energy, as XPS sees it, less its element's mean in the perfect cell. An initial-state shift has no hole, and is that of the depth of r²SCAN's 1s level, for the metals too. A shift with the hole comes from the cost in total energy of taking an electron from one atom's O 1s, In 3d, Ga 2p or Zn 2p shell and out of the cell, while the valence electrons relax, without spin, and the atoms and the other core electrons are held. That cost less the 1s level's depth is set against its mean over eight O, or two atoms of that metal, drawn at random from the perfect cell, and the difference is added to the initial-state shift. A defect's cell is aligned with the perfect one on the levels of the half of the atoms that lie furthest from the defect. The atoms described are any hydroxyl's O, the nearest metal to any H on metal and, where electrons are trapped, the nearby metal or pair of metals whose spheres gain most s electrons in r²SCAN. Beside an H, those must also match the metals that hold the electrons in our DFT code. If that leaves no O or no metal, the most changed one is added, which is that within 4 Å whose 1s level the defect moves most, up or down. In, Ga and Zn count as bonded to O within 2.65, 2.35 and 2.5 Å, and to H within 2.45, 2.2 and 2.25, and H to O within 1.3.", "film's_making": "The film is modelled by 8 cubic, periodic and stoichiometric cells of 162 atoms, with no surface and no hydrogen of their own. A learned potential cooled each from a melt, at 30 K/ps from 1,900 to 700 K, at no pressure. Most compositions were cooled more slowly, but those like this one then tend to crystallise. r²SCAN relaxed the cells to zero pressure, though a cube keeps a shear stress of about 1 GPa, and aged them: it put a vacancy (neutral, and +2) or a proton at each O, or a hydride beside each metal atom, relaxed, undid that and relaxed again, and kept any form that was over 0.04 eV lower with no O–O or metal–metal bond. A wider search can still find lower ones. A sputtered or ALD film isn't made so, and its structure may differ.", "known_errors": "An initial-state shift can have the wrong sign beside a defect: in our first 450 or so defects, r²SCAN's hole added 0.4 to 1.0 eV at a hydroxyl, and took 0.3 to 1.0 eV from a metal with trapped electrons, 0.2 ± 0.1 from a hydride's metal and 0.1 ± 0.2 from an O beside a vacancy. Beside a charged defect that was alone, with no free carriers, the shifts would be roughly 0.2 eV higher for each positive charge and lower for each negative one, which can be 100% of them, and that isn't added. The few drawn atoms leave the zero of the shifts with a hole unsure by about 0.04 eV, or 8% of a shift of 0.5 eV. In five defects' cells, a cutoff of 600 eV or four k-points moved r²SCAN's shifts by at most 0.01 eV, or 2% of their mean size. Between gases, such shifts were within about 5% of those of PySCF with all electrons, though each metal had only two or three gases. No larger cell was tried, and no second code has repeated a film.", "lab_check": "Against hydroxyls' measured O 1s shifts in eight crystalline hydroxides and oxyhydroxides, r²SCAN's were 14% (0.16 eV) off on average, mostly too small, which passes our bar of 25%. LAK's and HSE06's were 12% off. In amorphous InGaZnO₄, ZnGa₂O₄ and ZnAl₂O₄, seven separations of O 1s from a metal's line, less the same in that metal's own oxide, were 92% (0.23 eV) off in r²SCAN, which misses that bar, though the sources themselves scatter by 0.1 to 0.3 eV. The shifts of metal–metal bonds in GaSe and InSe had the right sign and were 33% too small, but are too few for a test. No shift at a vacancy or a hydride was checked.", "series": "XPS shifts: oxygen vacancies in amorphous In–Ga–Zn oxide (In:Ga:Zn = 1:1:2)", "cell": {"name": "cell 8, site 121", "atoms_with_no_defect": "In18 Ga18 Zn36 O90", "side_Å": 12.73, "film's_density_g/cm³": 5.67}, "charge": "+2", "metals_about_the_vacant_site_in_the_perfect_film": "In2Zn2", "atoms_within_4_Å_of_the_defect_or_described_below,_by_their_numbers_in_this_cell,_xyz_in_Å": "the vacant site: 0.00 0.00 0.00; O 82: -2.05 1.04 -0.17; Zn 54: 1.31 -1.65 0.97; In 4: -1.95 -0.71 1.07; In 2: -0.26 -1.20 -2.00; O 98: 1.46 -0.05 -2.06; Zn 37: 0.31 2.53 -1.08; O 150: -1.85 -1.95 -0.71; O 141: -0.37 -2.19 1.75; O 115: 0.82 -2.73 -0.66; O 149: -1.52 0.86 2.44; O 158: 2.86 -0.68 0.89; O 140: 2.05 2.47 -0.16; Zn 59: -1.75 2.46 1.14; Zn 55: 0.20 0.87 3.28; O 136: -0.26 2.13 -2.85; O 135: -1.94 -0.43 -3.03; In 16: 3.54 0.99 -0.22; O 97: -0.26 3.66 0.45; O 109: 1.68 1.97 2.84; In 12: -0.92 -3.79 0.10", "about_this_form": ["A wider search in r²SCAN has since found a lower form at this site and charge."], "atoms": [{"line": "O 1s of atom 82", "is": "the most changed O within 4 Å", "neighbours_(and_how_many_O_each_metal_has)": "Zn at 1.89 Å (4 O), Zn at 1.96 Å (4 O), In at 2.14 Å (5 O)", "from_the_defect_Å": 2.31, "in_the_perfect_film": "Zn at 1.82 Å (4 O), Zn at 1.91 Å (4 O), In at 2.14 Å (6 O)", "moved_from_there_Å": 0.42, "initial-state_shift_in_r²SCAN_eV": -0.02, "of_which_the_change_from_the_perfect_film_eV": 0.89, "shift_with_the_hole_eV": {"r²SCAN": -0.16, "LAK": -0.16, "HSE06": -0.17}}, {"line": "Zn 2p of atom 54", "is": "the most changed metal within 4 Å", "neighbours": "O at 1.83, 1.93 and 2.02 Å; nearest metal In at 3.19 Å", "from_the_defect_Å": 2.32, "in_the_perfect_film": "O at 1.87, 1.99, 2.03 and 2.07 Å; nearest metal In at 3.03 Å", "moved_from_there_Å": 0.33, "initial-state_shift_in_r²SCAN_eV": 1.18, "of_which_the_change_from_the_perfect_film_eV": 1.34, "shift_with_the_hole_eV": {"r²SCAN": 0.89, "LAK": 0.88, "HSE06": 0.93}}], "other_atoms_within_4_Å": {"columns": "the atom (and its neighbours), its distance from the defect in Å, its initial-state shift in r²SCAN, and the change in that from the perfect film, in eV", "rows": ["In 4 (5 O, was 6 O) 2.33 0.26 0.83", "In 2 (5 O, was 6 O) 2.34 0.44 0.75", "O 98 (InZn2) 2.53 0.12 0.68", "Zn 37 (4 O) 2.76 0.81 0.83", "O 150 (In3Zn) 2.78 0.45 0.80", "O 141 (In3Zn) 2.83 0.53 0.66", "O 115 (In2GaZn) 2.93 0.51 0.53", "O 149 (InZn3) 3.00 0.30 0.44", "O 158 (InZn2) 3.07 -0.03 0.46", "O 140 (In2Zn2) 3.22 0.30 0.30", "Zn 59 (4 O) 3.23 0.12 0.46", "Zn 55 (4 O) 3.40 0.00 0.13", "O 136 (InGaZn2) 3.57 0.36 0.29", "O 135 (In2Zn) 3.62 -0.35 0.24", "In 16 (5 O) 3.68 0.02 0.12", "O 97 (In2Zn2) 3.70 0.23 0.20", "O 109 (In2Zn) 3.84 0.01 0.10", "In 12 (6 O) 3.90 0.22 0.40"]}, "initial-state_shifts_in_r²SCAN_of_the_cell's_89_O": {"mean_change_from_the_perfect_film_of_the_12_within_4_Å_eV": 0.47, "greatest_eV": {"here": 0.88, "at_the_same_sites_in_the_perfect_film": 0.78}, "number_over_+0.8_eV": {"here": 2, "at_the_same_sites_in_the_perfect_film": 0}}, "rough_addition_to_the_shifts_beside_the_defect_if_it_were_alone,_with_no_background_or_free_carriers,_as_a_point_charge_in_the_film's_calculated_static_permittivity_eV": 0.46, "mean_seconds_for_one_hole_on_16_vCPUs,_with_the_last_two_starting_from_r²SCAN's_orbitals": {"the start in PBEsol": 365, "r²SCAN": 652, "LAK": 706, "HSE06": 3385}, "run_times": ["r²SCAN ground state, with core levels and field gradients, in VASP, 2 runs (161 to 162 atoms): 625 to 724 s each on 16 vCPUs (AMD EPYC).", "single points with a core hole in r²SCAN, then LAK, then HSE06, in VASP, 2 runs (161 atoms): 3,775 to 6,445 s each on 16 vCPUs (AMD EPYC, Intel Xeon).", "LAK ground state, with core levels and field gradients, in VASP (161 atoms): 596 s on 16 vCPUs (AMD EPYC).", "HSE06 ground state, with core levels and field gradients, in VASP (161 atoms): 2,238 s on 16 vCPUs (Intel Xeon)."]}